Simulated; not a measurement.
{"material": "amorphous Mg₀.₉Al₀.₁O₀.₆₄N₀.₂₇ on 4H-SiC", "family": "amorphous insulators on GaN and silicon carbide", "design": {"channel": "4H-SiC", "host": "Mg", "guest": "Al", "share": 0.1, "nitrogen": 0.3}, "what": "one cell of amorphous Mg₀.₉Al₀.₁O₀.₆₄N₀.₂₇", "formula": "Al7Mg63N19O45", "method": "Quenched from the melt with the learned potential PET-MAD, which also gave the vibrations, and relaxed with its cell in r²SCAN (our DFT code). The gap with vibrations is from one snapshot, so its difference from the gap at rest is noisy. A gap is at Γ. It passes over one filled level for every 20 anions, and up to as many empty ones that are spread over fewer than ten atoms. The optical permittivity is from r²SCAN in VASP.", "check_against_measurements": {"summary": "Barriers for holes were compared with 18 photoemission values from three groups, mostly of simple oxides on GaN. A change of insulator within one group's values was 0.63 eV off, against 1.03 eV for predicting no change, but among the metal oxides alone it was hardly better than predicting no change. Barriers for electrons failed the same check (1.6 eV off, no better than no change), and oxynitrides, the interface's own dipole and the other properties are unchecked.", "properties": {"barrier for holes": {"bar": "missed, with an error in a change of 0.63 eV, where 0.5 was allowed and predicting no change gives 1.03", "least_change_taken_as_resolved": "0.65 eV"}}, "failed": {"barrier for electrons": "an error in a change of 1.63 eV, against a bar of 0.50 and 1.60 for predicting no change"}}, "known_limit": "Against 12 measured cases on GaN and SiC, ten of this method's conduction edges were within about 0.8 eV, as often high as low. MgO's was about 3 eV too low, and that of an oxide of Al and Ti 1.5 eV too high. So a change in the barrier for electrons between insulators was no better than predicting none.", "caveats": ["By our own rule, a cell is partly crystallised if its cations' strongest Bragg peak is over half a perfect crystal's. Glassy ones have 0.15 to 0.4 of it, and some lie between.", "The hybrid's gaps of these glasses can miss those of real films by about 2 eV either way. Silica's is 9.9 eV against a measured 8.9 (Afanas'ev and Stesmans, 2000), and MgO's barriers on GaN are 2.3 eV for holes and 0.1 for electrons, against a measured 1.2 and 2.8 (Supardan and colleagues, 2019)."], "quench_ps": 13.8, "partly_crystallised": false, "density_g_cm3": 2.819, "optical_permittivity_zz": 3.527, "gap_ev": {"r2scan": 2.091, "hse06": 2.785, "dielectric_dependent_pbe0": 3.762, "dielectric_dependent_pbe0_with_vibrations": 3.631}, "cations": {"Al": {"anions_around": 4.0, "median_bond_angstrom": 1.826}, "Mg": {"anions_around": 4.238, "median_bond_angstrom": 2.049}}, "largest_force_left_ev_angstrom": 0.048, "structure_from_learned_potential": {"lattice_angstrom": [[11.69, 0.0, 0.0], [0.0, 11.69, 0.0], [0.0, 0.0, 11.69]], "sites_fractional": [["O", 0.1819, 0.372, 0.2907], ["Mg", 0.0778, 0.919, 0.0065], ["O", 0.859, 0.0734, 0.0957], ["O", 0.0869, 0.7998, 0.4159], ["Mg", 0.0202, 0.242, 0.4283], ["O", 0.8534, 0.2858, 0.4109], ["Mg", 0.9484, 0.9485, 0.6783], ["Mg", 0.688, 0.892, 0.3791], ["Mg", 0.9869, 0.1762, 0.0762], ["O", 0.2872, 0.5828, 0.9147], ["Mg", 0.1938, 0.8674, 0.6812], ["N", 0.8037, 0.7282, 0.7812], ["N", 0.1025, 0.0304, 0.6798], ["N", 0.9175, 0.5231, 0.3204], ["Mg", 0.661, 0.7664, 0.1942], ["O", 0.1548, 0.7702, 0.9377], ["Mg", 0.7018, 0.4581, 0.6559], ["Mg", 0.5574, 0.8446, 0.9704], ["Mg", 0.7096, 0.8878, 0.6551], ["O", 0.4892, 0.3977, 0.2971], ["Al", 0.1271, 0.0788, 0.8247], ["O", 0.8107, 0.3291, 0.6448], ["Al", 0.2316, 0.8581, 0.4145], ["Mg", 0.6678, 0.307, 0.9147], ["Mg", 0.3426, 0.4173, 0.2181], ["N", 0.4819, 0.5943, 0.6997], ["Mg", 0.8428, 0.5851, 0.8669], ["O", 0.6114, 0.603, 0.174], ["Mg", 0.8777, 0.6336, 0.194], ["O", 0.7159, 0.8191, 0.0462], ["N", 0.0357, 0.3529, 0.0644], ["O", 0.7064, 0.1329, 0.5444], ["Mg", 0.0444, 0.4989, 0.6898], ["Mg", 0.4771, 0.8065, 0.4394], ["O", 0.7486, 0.3228, 0.1762], ["Mg", 0.8977, 0.7256, 0.6433], ["Mg", 0.4494, 0.8943, 0.6818], ["Mg", 0.7672, 0.8579, 0.8863], ["Mg", 0.8151, 0.1153, 0.4192], ["Mg", 0.5809, 0.3352, 0.1687], ["Mg", 0.9855, 0.7623, 0.8536], ["Mg", 0.1089, 0.0509, 0.51], ["O", 0.2055, 0.2129, 0.8041], ["Mg", 0.4093, 0.679, 0.841], ["Mg", 0.9104, 0.4411, 0.4944], ["Mg", 0.5123, 0.5107, 0.5458], ["O", 0.0861, 0.6304, 0.1497], ["Mg", 0.3243, 0.6394, 0.3281], ["O", 0.0369, 0.9016, 0.1679], ["O", 0.573, 0.1711, 0.1592], ["N", 0.2215, 0.0013, 0.9279], ["Mg", 0.509, 0.254, 0.7085], ["O", 0.1335, 0.1542, 0.17], ["O", 0.5537, 0.3969, 0.0122], ["O", 0.7067, 0.0473, 0.3142], ["Mg", 0.574, 0.5478, 0.3309], ["O", 0.4071, 0.1653, 0.9667], ["Mg", 0.5798, 0.0398, 0.8211], ["Mg", 0.6697, 0.5444, 0.0222], ["Mg", 0.1016, 0.7696, 0.2446], ["Mg", 0.0886, 0.2973, 0.9007], ["Mg", 0.7616, 0.1651, 0.6941], ["N", 0.6991, 0.5014, 0.461], ["Mg", 0.24, 0.6597, 0.0617], ["O", 0.3406, 0.5757, 0.1743], ["O", 0.3271, 0.8203, 0.787], ["O", 0.2063, 0.0006, 0.3783], ["O", 0.2782, 0.7985, 0.2771], ["Mg", 0.7137, 0.3009, 0.5097], ["O", 0.1879, 0.1998, 0.5106], ["Mg", 0.5366, 0.0538, 0.2878], ["O", 0.4243, 0.3643, 0.8046], ["Mg", 0.537, 0.4872, 0.8399], ["Mg", 0.3318, 0.1244, 0.5567], ["O", 0.5815, 0.0088, 0.9842], ["N", 0.3857, 0.7976, 0.041], ["Mg", 0.7365, 0.1452, 0.1785], ["O", 0.9252, 0.8946, 0.9457], ["Al", 0.1694, 0.6272, 0.8284], ["O", 0.358, 0.4117, 0.5366], ["Mg", 0.3372, 0.465, 0.7015], ["O", 0.9479, 0.5919, 0.5651], ["N", 0.3195, 0.8319, 0.5402], ["N", 0.4438, 0.1388, 0.421], ["O", 0.8278, 0.2608, 0.938], ["O", 0.636, 0.1956, 0.7992], ["O", 0.0233, 0.1306, 0.9205], ["Mg", 0.8592, 0.9018, 0.1182], ["Mg", 0.1046, 0.6581, 0.5252], ["O", 0.8111, 0.0172, 0.7652], ["Mg", 0.862, 0.3552, 0.7997], ["N", 0.7161, 0.4677, 0.8341], ["Mg", 0.8614, 0.0815, 0.9199], ["Mg", 0.4624, 0.3098, 0.4439], ["Mg", 0.8592, 0.3734, 0.0638], ["O", 0.5488, 0.6373, 0.9347], ["N", 0.2033, 0.5881, 0.6755], ["O", 0.4565, 0.6332, 0.433], ["Al", 0.4904, 0.0891, 0.066], ["O", 0.5908, 0.8982, 0.5278], ["N", 0.0204, 0.5845, 0.8585], ["O", 0.0407, 0.7977, 0.6966], ["O", 0.1907, 0.5764, 0.4039], ["N", 0.5307, 0.8568, 0.278], ["Mg", 0.3418, 0.114, 0.825], ["Mg", 0.7975, 0.4057, 0.3095], ["Al", 0.1531, 0.3078, 0.1562], ["O", 0.2897, 0.3174, 0.0931], ["Mg", 0.3156, 0.1042, 0.3136], ["O", 0.0224, 0.3502, 0.7634], ["Al", 0.286, 0.8589, 0.9291], ["Mg", 0.2086, 0.4123, 0.4649], ["Mg", 0.3985, 0.3306, 0.9656], ["N", 0.5912, 0.8641, 0.7902], ["N", 0.4433, 0.0813, 0.6877], ["N", 0.8133, 0.7795, 0.2969], ["Mg", 0.8186, 0.6329, 0.4157], ["Mg", 0.4678, 0.6383, 0.0863], ["Mg", 0.0736, 0.0292, 0.2696], ["N", 0.9747, 0.0625, 0.4059], ["Mg", 0.0228, 0.5306, 0.0231], ["N", 0.382, 0.0307, 0.1704], ["Mg", 0.3465, 0.6659, 0.5949], ["Mg", 0.6304, 0.6905, 0.775], ["Mg", 0.083, 0.5183, 0.2854], ["O", 0.57, 0.3465, 0.5824], ["Al", 0.3971, 0.8726, 0.1878], ["Mg", 0.555, 0.0671, 0.5358], ["O", 0.0587, 0.3761, 0.5339], ["Mg", 0.9314, 0.8798, 0.4088], ["Mg", 0.2681, 0.11, 0.0613], ["Mg", 0.1144, 0.2553, 0.6566], ["O", 0.8476, 0.8648, 0.5557], ["O", 0.8448, 0.5459, 0.0464]]}, "structure_after_r2scan": {"lattice_angstrom": [[11.741, -0.01, -0.04], [-0.01, 11.779, 0.119], [-0.04, 0.119, 11.529]], "sites_fractional": [["O", 0.1813, 0.3739, 0.2915], ["Mg", 0.079, 0.9153, 0.0072], ["O", 0.8597, 0.0709, 0.0986], ["O", 0.0893, 0.8027, 0.4185], ["Mg", 0.0218, 0.245, 0.4238], ["O", 0.8535, 0.2864, 0.4097], ["Mg", 0.9472, 0.9479, 0.6779], ["Mg", 0.6902, 0.8925, 0.3791], ["Mg", 0.9867, 0.1751, 0.0803], ["O", 0.2856, 0.5816, 0.9166], ["Mg", 0.1927, 0.8679, 0.682], ["N", 0.8015, 0.7286, 0.7797], ["N", 0.1005, 0.0292, 0.6809], ["N", 0.9176, 0.523, 0.3185], ["Mg", 0.6629, 0.7663, 0.1952], ["O", 0.1553, 0.7689, 0.9382], ["Mg", 0.7022, 0.4578, 0.6536], ["Mg", 0.5575, 0.8474, 0.97], ["Mg", 0.7094, 0.8871, 0.6543], ["O", 0.4908, 0.3983, 0.2973], ["Al", 0.1262, 0.0784, 0.8257], ["O", 0.8113, 0.3297, 0.6434], ["Al", 0.2339, 0.8602, 0.4153], ["Mg", 0.6678, 0.3044, 0.9161], ["Mg", 0.3427, 0.4207, 0.22], ["N", 0.4796, 0.5951, 0.7006], ["Mg", 0.842, 0.5843, 0.8652], ["O", 0.6151, 0.6042, 0.1748], ["Mg", 0.8782, 0.6343, 0.1908], ["O", 0.7156, 0.8223, 0.0459], ["N", 0.0347, 0.3509, 0.0658], ["O", 0.7052, 0.1353, 0.5452], ["Mg", 0.0446, 0.4984, 0.6895], ["Mg", 0.4789, 0.8058, 0.4393], ["O", 0.7466, 0.323, 0.1748], ["Mg", 0.8977, 0.7261, 0.642], ["Mg", 0.4481, 0.8949, 0.6809], ["Mg", 0.7687, 0.8567, 0.8858], ["Mg", 0.8157, 0.1163, 0.421], ["Mg", 0.5789, 0.3322, 0.1698], ["Mg", 0.9874, 0.7603, 0.8553], ["Mg", 0.1083, 0.0533, 0.5101], ["O", 0.2036, 0.2118, 0.8043], ["Mg", 0.408, 0.6768, 0.8439], ["Mg", 0.9084, 0.4381, 0.4965], ["Mg", 0.5089, 0.5107, 0.5468], ["O", 0.0875, 0.6302, 0.1487], ["Mg", 0.3234, 0.6409, 0.3298], ["O", 0.0406, 0.9011, 0.1712], ["O", 0.5726, 0.1701, 0.1558], ["N", 0.2217, 0.998, 0.9268], ["Mg", 0.5075, 0.2543, 0.7085], ["O", 0.1384, 0.1549, 0.1716], ["O", 0.5533, 0.3962, 0.0115], ["O", 0.706, 0.0483, 0.3162], ["Mg", 0.5749, 0.5477, 0.3313], ["O", 0.4006, 0.168, 0.9674], ["Mg", 0.5788, 0.0394, 0.8179], ["Mg", 0.6695, 0.5412, 0.0234], ["Mg", 0.1031, 0.7665, 0.2473], ["Mg", 0.0886, 0.2944, 0.9022], ["Mg", 0.7613, 0.1667, 0.6958], ["N", 0.7002, 0.5016, 0.4601], ["Mg", 0.2411, 0.6596, 0.0626], ["O", 0.3434, 0.5782, 0.1772], ["O", 0.3269, 0.8182, 0.7867], ["O", 0.2096, 0.003, 0.3822], ["O", 0.2787, 0.8002, 0.278], ["Mg", 0.7119, 0.3017, 0.5075], ["O", 0.1859, 0.2012, 0.5106], ["Mg", 0.5358, 0.052, 0.2873], ["O", 0.4246, 0.3646, 0.8032], ["Mg", 0.5377, 0.4864, 0.8398], ["Mg", 0.3307, 0.1227, 0.5526], ["O", 0.5734, 0.0095, 0.9821], ["N", 0.3872, 0.7961, 0.0408], ["Mg", 0.7356, 0.1442, 0.1766], ["O", 0.9268, 0.8913, 0.9468], ["Al", 0.1687, 0.6245, 0.828], ["O", 0.357, 0.4123, 0.5355], ["Mg", 0.3358, 0.4652, 0.7007], ["O", 0.9457, 0.5926, 0.5639], ["N", 0.3232, 0.8329, 0.5413], ["N", 0.4436, 0.1405, 0.418], ["O", 0.8287, 0.2578, 0.9388], ["O", 0.6353, 0.1955, 0.7995], ["O", 0.0252, 0.1289, 0.9243], ["Mg", 0.8602, 0.9, 0.1223], ["Mg", 0.104, 0.6588, 0.5254], ["O", 0.8122, 0.0176, 0.7658], ["Mg", 0.8623, 0.3552, 0.8001], ["N", 0.717, 0.4653, 0.8342], ["Mg", 0.8639, 0.0798, 0.9213], ["Mg", 0.4606, 0.3097, 0.4449], ["Mg", 0.8593, 0.3723, 0.0624], ["O", 0.5494, 0.6352, 0.9351], ["N", 0.2026, 0.5876, 0.6743], ["O", 0.4574, 0.6338, 0.4321], ["Al", 0.4868, 0.0902, 0.0644], ["O", 0.5909, 0.9003, 0.5266], ["N", 0.0199, 0.5836, 0.8573], ["O", 0.0401, 0.7976, 0.6955], ["O", 0.1879, 0.5793, 0.4025], ["N", 0.5335, 0.8559, 0.2767], ["Mg", 0.3399, 0.1137, 0.8244], ["Mg", 0.7969, 0.4084, 0.3068], ["Al", 0.1555, 0.3084, 0.1568], ["O", 0.2904, 0.3242, 0.0945], ["Mg", 0.3151, 0.1063, 0.3089], ["O", 0.0216, 0.3498, 0.764], ["Al", 0.286, 0.8571, 0.9287], ["Mg", 0.2074, 0.4149, 0.4651], ["Mg", 0.3971, 0.3315, 0.9658], ["N", 0.5916, 0.865, 0.7892], ["N", 0.4425, 0.0817, 0.6873], ["N", 0.8174, 0.7812, 0.2941], ["Mg", 0.8223, 0.6307, 0.4152], ["Mg", 0.4703, 0.6403, 0.0886], ["Mg", 0.0773, 0.0282, 0.2711], ["N", 0.9748, 0.0639, 0.4039], ["Mg", 0.0238, 0.5283, 0.0243], ["N", 0.3818, 0.0283, 0.1699], ["Mg", 0.3465, 0.669, 0.5992], ["Mg", 0.6277, 0.6927, 0.7762], ["Mg", 0.0818, 0.5173, 0.2857], ["O", 0.5693, 0.3475, 0.5815], ["Al", 0.399, 0.8717, 0.1872], ["Mg", 0.5554, 0.0683, 0.5347], ["O", 0.0586, 0.3777, 0.5337], ["Mg", 0.9327, 0.8814, 0.4065], ["Mg", 0.2655, 0.1038, 0.0599], ["Mg", 0.1135, 0.2572, 0.6562], ["O", 0.8466, 0.8668, 0.5536], ["O", 0.8454, 0.5449, 0.045]]}, "run_times": ["r²SCAN and HSE06 on the channel's crystal in our DFT code (8 atoms): 8 s on 16 vCPUs (Intel Xeon).", "melt, quench and vibrations of the glass with PET-MAD, 6 runs (134 atoms): 2,423 to 3,754 s each on 4 vCPUs (AMD EPYC).", "r²SCAN relaxation of the glass in our DFT code, 6 runs (134 atoms): 87 to 410 s each on 16 vCPUs (AMD EPYC, Intel Xeon).", "levels of the glass in our DFT code, once with HSE06 and twice with dielectric-dependent PBE0, 6 runs (134 atoms): 438 to 1,055 s each on 16 vCPUs (Intel Xeon).", "melt and quench of the insulator on the channel with PET-MAD, 10 runs (312 atoms): 592 to 1,809 s each on 16 vCPUs (AMD EPYC, Intel Xeon).", "r²SCAN relaxation of the stack in our DFT code, 10 runs (408 atoms): 209 to 446 s each on 16 vCPUs (AMD EPYC, Intel Xeon)."]}